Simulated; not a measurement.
{"step": "SiH2F* → SiHF* + H*", "face": "IrSi(011)", "about": "Part of a network of reactions for the thermal atomic layer deposition of IrSi on itself. The slab was cut from the crystal at rev-vdW-DF2's lattice (a = 5.556, b = 3.295, c = 6.265 Å), and is 7.4 Å thick, with its lowest 50% of atoms held and Si outermost. In rev-vdW-DF2 it had the lowest surface energy, by only 1 to 3%, of 38 endings of 9 low-index faces that aren't polar, each in its smallest cell, at chemical potentials midway between those of the film's equilibria with its two neighbouring solids. In rev-vdW-DF2's tests of this slab with Cl, CO and an adatom, a finer k-mesh than the energies' moved an energy of adsorption by up to 0.03 eV (1.6%), and more held layers by 0.07 eV (4.1%), where the percentages are of those energies' mean size.", "method": "Plane-wave PAW DFT in our DFT code. rev-vdW-DF2 made the structures and vibrations, from starts that learned potentials proposed, and r²SCAN+rVV10, optB88-vdW and RPBE are single points on those structures. optB88-vdW is close kin to rev-vdW-DF2, so their agreement shows little, and RPBE has no dispersion, so it binds large fragments too weakly. A star marks what is adsorbed. Each fragment is alone in its cell on a clean face, where a film that grows is crowded and rough. Energies are electronic, with no zero-point energy unless they say so. The slab is Ir48Si48, with its lowest 48 atoms held, in a cell of 1.57 nm² by 22.5 Å, with a dipole correction. Its k-mesh is 2×2 shifted for structures and 2×2 shifted for energies, which are extrapolated from a Gaussian smearing of 0.2 eV. Each energy had a search for lower electronic states. rev-vdW-DF2's also tested for a magnet, and the other methods have spin only where it found one. Wavenumbers are with the slab held still, so by the reduced mass the stretch of a bond to one of its atoms is too low, by up to about half where that atom is much the lighter. Reactants and products are each at their lowest found, and apart, from runs that aren't among those timed here. Atoms count as bonded within 1.22 times the sum of their covalent radii plus 0.1 Å, and hollows of different stacking aren't told apart.", "search": "The learned potential PET-MAD began 18 scans and 40 guesses with the bonds half made, and refined the lowest, which it also tried at 24 other places. Another learned potential climbed from 32 copies of the lowest tops. A second search began from a low pose of SiH2F* that DFT had relaxed, and DFT also tried pulling that apart. DFT tried 4 of the lowest paths, and a lower one may exist. Moves between sites and conformers are taken to be faster than the step. One calculator jumped between all these structures, which is the likely cause of any warning on its trajectory's energy.", "known_errors": ["Against 15 barriers of small molecules on Ru, Rh, Ir and NiAl, derived from measurements (three are those of functionals that match molecular beams, one of them RPBE), the mean absolute error was 0.41 eV (46% of the mean size) in rev-vdW-DF2, 0.50 (55%) in r²SCAN+rVV10, 0.35 (39%) in optB88-vdW and 0.16 (18%) in RPBE. On average rev-vdW-DF2 put the 7 from the gas 0.56 eV (77%) too low, the 5 splittings on the surface 0.29 eV (31%) too low and the 3 recombinations 0.28 eV (22%) too high. In rev-vdW-DF2, 29 differences between them of over 0.2 eV (0.87 on average) were 58% off, and 86% had the right sign. So rev-vdW-DF2 missed our pass mark (0.2 eV and 25%, with differences under 50% off and 85% right in sign). RPBE met it. Trends between faces are barely tested. No measured case had a halogen, a precursor or a large ligand, or was on Mo or a silicide.", "A random 162 steps were searched again on PET-MAD alone, about three times as hard and from another seed. In rev-vdW-DF2 its top was over 0.1 eV lower (about 14% of a typical barrier) in 24, and that much higher in 11. Only 10 of the lower ones were converged saddles that lead to the products, and those were at most 0.5 eV lower.", "As a test of the program alone, VASP made r²SCAN+rVV10 single points on the same structures for 1099 steps of smaller fragments without spin. Its barriers differed from our DFT code's by a mean 0.004 eV (0.6% of their mean size), and by at most 0.03."], "outcome": "On the lowest proposed path DFT found no saddle, and its start relaxed straight to the products. The top is no stationary point: DFT relaxed it with its reacting coordinates held where PET-MAD's path was highest, and with springs on any other bond within the adsorbate that was about to part.", "top_above_the_reactants_eV": {"rev-vdW-DF2": 0.33, "r²SCAN+rVV10": 0.31, "optB88-vdW": 0.31, "RPBE": 0.33, "range": "0.02 eV, 6% of their mean size (0.02 eV without RPBE)"}, "reaction_energy_eV": {"rev-vdW-DF2": -0.31, "r²SCAN+rVV10": -0.41, "optB88-vdW": -0.26, "RPBE": -0.24, "range": "0.17 eV, 56% of their mean size (0.15 eV without RPBE)", "signs": "agree"}, "rates": {"about": "By transition-state theory, at kT/h over the highest in free energy of the top and the two sides, with no tunnelling, diffusion or count of equivalent paths. Where two fragments meet, a constant is per site, and is to be multiplied by both coverages. The adsorbate's atoms vibrate harmonically on a rigid slab, with imaginary modes and those under 50 cm⁻¹ raised to that, which understates the entropy of what is loosely bound.", "°C": [200, 300, 400], "forward": {"rev-vdW-DF2_zero_point_change_to_the_top_eV": 0.01, "rev-vdW-DF2_prefactor_over_the_top_at_300_°C_per_s": "1.8e+12", "log10_rate_constant_per_s": {"rev-vdW-DF2": [8.6, 9.3, 9.7], "r²SCAN+rVV10": [8.8, 9.4, 9.8], "optB88-vdW": [8.9, 9.4, 9.8], "RPBE": [8.6, 9.2, 9.7], "range": [0.3, 0.2, 0.1], "range_without_RPBE": [0.3, 0.1, 0.1]}}, "backward": {"rev-vdW-DF2_zero_point_change_to_the_top_eV": 0.01, "rev-vdW-DF2_prefactor_over_the_top_at_300_°C_per_s": "1.4e+12", "log10_rate_constant_per_s": {"rev-vdW-DF2": [5.3, 6.4, 7.3], "r²SCAN+rVV10": [4.3, 5.7, 6.6], "optB88-vdW": [6.0, 7.1, 7.8], "RPBE": [6.0, 7.0, 7.8], "range": [1.7, 1.4, 1.2], "range_without_RPBE": [1.7, 1.4, 1.2]}}}, "in_rev-vdW-DF2": {"apart": {"SiH2F*": "Si to 2 Ir; H to 1 Ir", "SiHF*": "Si to 2 Ir", "H*": "H to 1 Ir"}, "along_the_path": {"top": {"eV_against_the_top_on_the_structures_mesh": 0.0, "parting_Si2–H4_Å": 1.67, "bonded": "Si to 1 Ir and 1 Si; H to 1 Si"}, "after": {"eV_against_the_top_on_the_structures_mesh": -0.64, "parting_Si2–H4_Å": 3.07, "bonded": "Si to 2 Ir; H to 1 Si"}}, "at_the_top": {"bonds_to_the_slab_Å": {"Si2–Ir(s)": [2.29], "Si2–Si(s)": [2.59], "H4–Si(s)": [1.71]}, "own_bonds_Å": {"F1–Si2": 1.61, "Si2–H3": 1.49, "Si2–H4": 1.67}, "bader_charge_e": 0.23, "bader_charges_e": {"F1": -0.86, "Si2": 2.4, "H3": -0.61, "H4": -0.7}, "work_function_eV": {"clean": 4.95, "with_it": 4.95}, "d_band_centre_of_the_bonded_atoms_when_clean_eV": -2.08, "largest_move_of_a_slab_atom_Å": 0.15, "wavenumbers_cm-1": "42 105 188 221 340 446 714 780 829 1240 1411 2129", "structure_Å": "F1 0.00 0.00 2.65; Si2 0.02 -1.13 1.49; H3 0.70 -2.30 2.12; H4 -1.52 -1.75 1.69; Ir(s) -0.07 -0.47 -0.70; Si(s) -2.09 -1.65 0.09"}}, "notes": ["Another path has a saddle in rev-vdW-DF2, at +0.10 eV from this top."], "run_times": ["a search for a fragment's poses with the learned potential PET-MAD (100 atoms): 135 s on 16 vCPUs (AMD EPYC).", "a search for a step's saddles with the learned potential PET-MAD, 2 runs (100 atoms): 1,133 to 1,151 s each on 16 vCPUs (Intel Xeon).", "rev-vdW-DF2 search for a saddle and its ends in our DFT code, with the learned potential PET-MAD choosing the steps, 4 runs (100 atoms): 937 to 1,934 s each on 16 vCPUs (Intel Xeon).", "rev-vdW-DF2 relaxation of a slab in our DFT code (96 atoms): 55 s on 16 vCPUs (AMD EPYC).", "rev-vdW-DF2 single point on a slab in our DFT code, with a search for lower electronic states, 3 runs (96 to 100 atoms): 24 to 243 s each on 16 vCPUs (AMD EPYC).", "r²SCAN+rVV10 single point on a slab in our DFT code, with a search for lower electronic states, 2 runs (96 to 100 atoms): 126 to 939 s each on 16 vCPUs (AMD EPYC, Intel Xeon).", "optB88-vdW single point on a slab in our DFT code, with a search for lower electronic states, 2 runs (96 to 100 atoms): 24 to 70 s each on 16 vCPUs (AMD EPYC, Intel Xeon).", "RPBE single point on a slab in our DFT code, with a search for lower electronic states, 2 runs (96 to 100 atoms): 22 to 108 s each on 16 vCPUs (AMD EPYC, Intel Xeon).", "searches for saddles and their ends with a learned potential, and not DFT (100 atoms): 18 s on one shared H100.", "rev-vdW-DF2 force constants of an adsorbate by finite differences in our DFT code (100 atoms): 1,295 s on 16 vCPUs (Intel Xeon)."]}